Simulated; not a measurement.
{"formula": "NaNd2RuO6", "space_group": "P2_1/c", "property": "electric field gradients and quadrupole couplings", "method": {"name": "r²SCAN", "program": "our DFT code", "known_error": "In our tests on 74 crystals, none a known magnet or with a U, 83 quadrupole couplings lay typically 10% from the measured ones, but small ones can be far off, and in four salts with nearly degenerate d orbitals Fe's Mössbauer splittings were mostly 1.6 to 3 times too large."}, "notes": ["The gradients are for atoms at rest. Vzz is the tensor's principal value of largest size. A coupling is the size of eQVzz/h, for the isotope's tabulated quadrupole moment Q (Stone, IAEA, INDC(NDS)-0833, 2021). A site's number counts its element's sites in the structure's order.", "The gradients are those of the magnetic state, whose order, uneven filling of the orbitals or slight distortion can give a site a gradient or an asymmetry that the structure's symmetry forbids. Where it makes a site's atoms differ, the largest is given. An NQR line leaves out the hyperfine field of that order, which would split it.", "Any hyperfine field from the 4f moments of Nd is left out.", "The remaining notes are on the crystal's structure and ground state.", "Nd is calculated as trivalent, with its 4f electrons held in the core, so their moment and levels are left out. Its PAW file is pslibrary's, regenerated with an added f projector that was set by agreement with VASP.", "r²SCAN can choose the wrong magnetic order, or give one to a crystal that really has none."], "caution": "The crystal's structure or ground state is in some doubt; see the notes after the results.", "structure": {"cell": {"a": 5.501, "b": 5.923, "c": 9.564, "beta": 124.15}, "sites": [["Na", "2a", 0, 0, 0], ["Nd", "4e", 0.2266, 0.0725, 0.7472], ["Ru", "2d", 0.5, 0, 0.5], ["O", "4e", 0.1579, 0.1733, 0.4493], ["O", "4e", 0.2689, 0.7193, 0.4342], ["O", "4e", 0.3844, 0.0463, 0.2686]], "relaxed_in": "r²SCAN", "starting_structure": "a measured one from the Crystallography Open Database"}, "values": {"sites": {"Na": {"Vzz_1e21_V_per_m2": 0.57, "asymmetry": 0.77, "Vzz_axis": "at 77° to its shortest bond (to O)", "isotope": "23Na", "quadrupole_coupling_size_MHz": 1.44, "highest_NQR_line_MHz": 0.787}, "Nd": {"Vzz_1e21_V_per_m2": null}, "Ru": {"Vzz_1e21_V_per_m2": 2.03, "asymmetry": 0.23, "isotope": "101Ru", "quadrupole_coupling_size_MHz": 22.6, "highest_NQR_line_MHz": 6.72}, "O1": {"Vzz_1e21_V_per_m2": 4.86, "asymmetry": 0.59, "isotope": "17O", "quadrupole_coupling_size_MHz": 3.01, "highest_NQR_line_MHz": 0.851}, "O2": {"Vzz_1e21_V_per_m2": 5.94, "asymmetry": 0.61, "isotope": "17O", "quadrupole_coupling_size_MHz": 3.68, "highest_NQR_line_MHz": 1.04}, "O3": {"Vzz_1e21_V_per_m2": 5.45, "asymmetry": 0.23, "isotope": "17O", "quadrupole_coupling_size_MHz": 3.37, "highest_NQR_line_MHz": 1.0}}}, "ground_state": {"method": "r²SCAN", "program": "our DFT code", "energy_above_hull_meV_per_atom": 0, "magnetic_order_without_4f_moments": "antiferromagnetic"}, "notes_on_the_results": {"notes": ["In 10²¹ V/m², Vzz comes out as −13.4 (asymmetry 0.54) at Nd. That isn't given as a value, since the 4f electrons are frozen as a round shell, which leaves out their own gradient.", "The remaining notes are on the crystal's structure and ground state.", "Without a U, the gap in r²SCAN of a compound with moments on an open d shell can be several times too narrow.", "The ground state leaves out spin–orbit coupling, which is strong on Ru, and can change or remove the moments, and with them the order and any gap."]}, "run_times": {"this_property": ["Our DFT code, r²SCAN single point with electric field gradients (20 atoms, 150 k-points, spin-polarised): 48 s on 16 vCPUs (AMD EPYC)."]}}